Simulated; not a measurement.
{"formula": "Sc3AgO", "space_group": "Cmcm", "property": "electric field gradients and quadrupole couplings", "method": {"name": "r²SCAN", "program": "dft", "known_error": "In our tests on 74 crystals, none a known magnet or with a U, 83 quadrupole couplings lay typically 10% from the measured ones, but small ones can be far off, and in four salts with nearly degenerate d orbitals Fe's Mössbauer splittings were mostly 1.6 to 3 times too large."}, "notes": ["The gradients are for atoms at rest. Vzz is the tensor's principal value of largest size. A coupling is the size of eQVzz/h, for the isotope's tabulated quadrupole moment Q (Stone, IAEA, INDC(NDS)-0833, 2021). A site's number counts its element's sites in the structure's order.", "The gradients are those of the magnetic state, whose order, uneven filling of the orbitals or slight distortion can give a site a gradient or an asymmetry that the structure's symmetry forbids. Where it makes a site's atoms differ, the largest is given. An NQR line leaves out the hyperfine field of that order, which would split it."], "caution": "Some of these results are doubtful; see the notes after them.", "structure": {"cell": {"a": 3.331, "b": 11.837, "c": 8.744}, "sites": [["Sc", "4c", 0, 0.0467, 0.25], ["Sc", "8f", 0, 0.3771, 0.0538], ["Ag", "4c", 0, 0.7474, 0.25], ["O", "4a", 0, 0, 0]], "relaxed_in": "r²SCAN", "starting_structure": "a calculated one from the Open Quantum Materials Database"}, "values": {"sites": {"Sc1": {"Vzz_1e21_V_per_m2": -3.18, "asymmetry": 0.2, "Vzz_axis": "along a", "isotope": "45Sc", "quadrupole_coupling_size_MHz": 16.9, "highest_NQR_line_MHz": 3.61}, "Sc2": {"Vzz_1e21_V_per_m2": -0.8, "asymmetry": 0.91, "Vzz_axis": "at 86° to its shortest bond (to O)", "isotope": "45Sc", "quadrupole_coupling_size_MHz": 4.28, "highest_NQR_line_MHz": 0.834}, "Ag": {"Vzz_1e21_V_per_m2": 9.06, "asymmetry": 0.69}, "O": {"Vzz_1e21_V_per_m2": 1.11, "asymmetry": 0.17, "isotope": "17O", "quadrupole_coupling_size_MHz": 0.689, "highest_NQR_line_MHz": 0.205}}}, "ground_state": {"method": "r²SCAN", "program": "dft", "energy_above_hull_meV_per_atom": 72, "magnetic_order": "ferromagnetic", "kind_of_order_is_decided_in_this_method": false}, "notes_on_the_results": {"notes": ["At Ag and O, a coarser mesh of k-points may change the gradient by up to a quarter, or by 0.04 × 10²¹ V/m² where it is small.", "Where the asymmetry is near 1, Vzz's sign and axis say little.", "The remaining notes are on the crystal's structure and ground state.", "The crystal lies 72 meV per atom above another structure of this formula, one from OQMD in space group I4/mcm.", "The magnetic order is undecided, since the lowest states are too close to rank with confidence. DFT often gives a metal weak moments that the real one lacks, so this one's may not be real."]}, "run_times": {"this_property": ["r²SCAN single point with electric field gradients, 2 runs (10 atoms, spin-polarised): 91 s (1,176 k-points) and 2.4 min (2,430 k-points) on 16 vCPUs (Intel Xeon)."]}}